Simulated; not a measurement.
{"stack_from_the_bottom_up": "ZrSi2(001) | about 7.5 O atoms per nm² | ZrSi2(001)", "subject": "The electrical resistance and the adhesion of a join that holds foreign atoms, such as an etch, a precursor or the air leaves, as at the floor of a via in a chip's wiring.", "series": ["Conductors on both sides of about 7.5 O atoms per nm² (what changes is the conductor)", "O between two crystals of ZrSi2(001) (what changes is its amount)", "About 7.5 foreign atoms per nm² between two crystals of ZrSi2(001) (what changes is their element)"], "method": {"structure": "Plane-wave PAW r²SCAN in our DFT code, at 0 K, with a smooth cutoff centred on 540 eV and no spin–orbit coupling. The slab has 135 atoms and 82 Å², with vacuum beyond it and a dipole correction. Its crystals share one plane lattice, at which each bulk was relaxed along the normal. Each lead's outer planes keep that bulk's spacing, and the upper ones move as one block. The rest was relaxed with 10 k-points in the plane and 0.2 eV of Gaussian smearing, without spin.", "search": "The learned potentials PET-MAD-XS and PET-MAD proposed forms, in 2,070 relaxations and short anneals. Those varied each crystal's translation and twin, the foreign atoms' places, those of a compound's unlike atoms, and the number of each lead's atoms at its face (by whole formula units), which come from or go to its bulk. The first, independent searches ended 0.00, 0.05, 0.23 and 0.28 J/m² over PET-MAD's lowest, and others went on from their forms, so a lower one may well exist. r²SCAN relaxed 12 forms, and the lowest that kept both leads' crystals whole is given, whose start PET-MAD had put 0.02 J/m² over its own. The faces, their orientation and the repeat were chosen, and the foreign atoms were kept at the join and from forming a gas's molecules, so their loss wasn't tried.", "resistance": "Landauer transmission at zero bias between two semi-infinite perfect crystals, from plane-wave PAW DFT in our DFT code, in r²SCAN, PBEsol and LAK (the meta-GGA of Lebeda, Aschebrock and Kümmel), all on one structure. The junction's potential comes from a slab of 225 atoms, with about 15 Å or more of each crystal, k-points that span 38 Å or more, a Gaussian smearing of 0.1 eV and no search for lower electronic states. Each crystal's potential comes from a bulk run of its own. The plane waves fade out smoothly around 540 eV in r²SCAN, 510 eV in PBEsol and 570 eV in LAK. The conductance per area, G, is averaged over the electrons' energies at 300 K, with the atoms at rest, and is summed over 74 inequivalent k-points in r²SCAN, on a fixed mesh of 12×12. With G₁ and G₂ the perfect crystals' ballistic conductances, the specific resistance is 1/G − (1/G₁ + 1/G₂)/2, a formula that takes the arriving electrons' directions to be randomised. 1 fΩ m² is 10⁻¹⁵ Ω m².", "adhesion": "The work of separation is the least that was found for a cut at the join, with the foreign atoms free to take any place on either face, so a fast crack may need more. The leads' atoms only relax after each such move, though that can rebuild a face. None comes from or goes to the bulk on parting, so the faces keep any vacancies of the join. The potentials relaxed 929 partings, and r²SCAN their best 6. Those came from two independent searches, whose works differed by 0.08 J/m² (5.7%). They tried other places for the foreign atoms only in cuts that ran among them or within about a plane of the nearest, though then from any depth, and only relaxed the other cuts. Each half keeps the stack's plane lattice, and was shaken and relaxed by r²SCAN, with no other search for reconstructions. The energies are single points with 22 k-points and 0.15 eV of smearing, extrapolated to none, each with a search for lower electronic states, which tries other magnetic orders in r²SCAN only. PBEsol and RPBE use r²SCAN's structures, scaled evenly to their own mean volume of the two leads."}, "checks_and_errors": {"resistance": "This method missed its lab check. On sharp joins of 27 pairs of elemental metals, the main method differed from the resistances measured in cold, mostly sputtered multilayers by a factor of 1.8 on average, with 16 too high, and several off by over threefold. A magnet counted by a quarter of the sum of its two spins' resistances. Without the 4 pairs that mix most in those samples the mean factor was 1.6. Where two pairs' measurements differ by over 75%, it ordered them rightly 83% of the time. Through a layer of h-BN it was many orders of magnitude under the one measurement, whose transferred sheet may not have been in clean contact. We found no usable measurement for a conducting liner, a residue or a compound's join. As a second code, SIESTA with TBtrans repeated 88 of our smaller junctions in PBEsol, on the same structures and by the same formula. Of those, 53 had a liner or residue, and 81 were drawn at random. It gave no result on 2 more. It hadn't finished 2 more. Our DFT code's whole resistance differed from SIESTA's by a median 1.9%, and by at most 17%.", "adhesion": "Works of adhesion missed our lab check, on 12 similar pairs, nearly all with Cu. Clean cells at 0 K differed from the measurements, most of which were made hot, by 99% of their size on average (10 too high).", "our_tests_of_these_stacks": "In 12 stacks, longer leads with refined k-points moved the resistance by under 4%, but by 9% through graphene. In eight, denser k-points moved the work by under 1%. The structure is far less sure. Nearly tied forms have differed twofold in resistance. In ten such joins a repeat of 1.6 to 2 times the area, with nearly the same amount, changed the resistance by a median 11% and by up to 33%. It changed the work by a median 11% and by up to 43%, except that the weakest join's doubled. Those changes include any misses of the searches. In 12 drawn at random, a search of twice the effort from another seed ended over 0.01 J/m² lower twice and higher twice, by up to 0.09 J/m² (about 4% of a typical work). ", "limits": "A join with foreign atoms is in the lowest form that was found with the conductors' faces free to rearrange, and not as a process would leave it. Leads of one conductor are aligned or twinned, so their clean join has no ordinary grain boundary and little or no resistance, whereas two conductors' has its own. The repeat is too small for wide islands. Semilocal functionals can make an oxide or a halide conduct too well."}, "layers_in_r²SCAN": {"lower ZrSi2": {"crystal": "C49", "surface_cells": 3, "principal_strains_in_the_plane_percent": [0.0, 0.0], "strain_along_the_normal_percent": 0.0}, "O": {"atoms": {"O": 6}, "atoms_per_nm2": 7.3, "range_of_their_heights_A": 1.99}, "upper ZrSi2": {"crystal": "C49", "surface_cells": 3, "principal_strains_in_the_plane_percent": [0.0, 0.0], "strain_along_the_normal_percent": 0.0, "least_angle_between_its_closest_rows_and_those_of_the_crystal_below_deg": 0}, "the_conductor's_atoms_at_the_join_beyond_two_perfect_faces": 3}, "resistance": {"by_method": {"r²SCAN": {"specific_resistance_fOhm_m2": 6.09, "conductance_per_fOhm_m2": 0.1138, "perfect_crystal's_ballistic_conductance_per_fOhm_m2": 0.371, "percent_of_channels_reflected": 69.4, "change_in_the_resistance_on_every_other_k_point_percent": -0.9}, "PBEsol": {"specific_resistance_fOhm_m2": 5.7, "conductance_per_fOhm_m2": 0.1202, "perfect_crystal's_ballistic_conductance_per_fOhm_m2": 0.381, "percent_of_channels_reflected": 68.5, "change_in_the_resistance_on_every_other_k_point_percent": -0.1}, "LAK": {"specific_resistance_fOhm_m2": 6.35, "conductance_per_fOhm_m2": 0.1106, "perfect_crystal's_ballistic_conductance_per_fOhm_m2": 0.372, "percent_of_channels_reflected": 70.3, "change_in_the_resistance_on_every_other_k_point_percent": -1.2}}, "range_across_methods_as_percent_of_their_mean": 10.8, "what_it_adds_to_a_via_of_10_by_10_nm_in_r²SCAN_ohm": 60.9}, "adhesion": {"the weakest cut": {"work_of_separation_J_m2": {"r²SCAN": 1.38, "PBEsol": 1.53, "RPBE": 0.79}, "O_atoms_on_each_half": {"lower": 5, "upper": 1}, "outer_layers_of_each_relaxed_half_ending_at_its_face": {"lower": "6 Si + 3 Zr / 6 Si + 5 O + 4 Zr (over 1.8 Å)", "upper": "6 Si + 3 Zr / 6 Si + 3 Zr / 2 Si + 1 O"}, "work_functions_of_the_parted_faces_in_r²SCAN_eV": {"lower half": 4.92, "upper half": 4.52}}}, "the_last_work_in_two_codes_by_r²SCAN_on_the_relaxation's_k_points_J_m2": {"VASP": 1.39, "our DFT code": 1.38}, "other_low_forms": [{"r²SCAN_energy_over_the_given_form_J_m2": 0.002, "r²SCAN_specific_resistance_fOhm_m2": 6.22, "doubts": ["Some of these results are doubtful; see the notes after them."], "notes_on_the_results": {"doubts": ["In r²SCAN: a crystal's potential in the slab strays from its bulk's by over 0.15 eV somewhere, so the slab may be too short."]}}, {"r²SCAN_energy_over_the_given_form_J_m2": 0.047, "r²SCAN_specific_resistance_fOhm_m2": 7.28, "doubts": ["Some of these results are doubtful; see the notes after them."], "notes_on_the_results": {"doubts": ["In r²SCAN: a crystal's potential in the slab strays from its bulk's by over 0.15 eV somewhere, so the slab may be too short."]}}], "with_copper_for_comparison": {"Cu(111) | about 7.5 O atoms per nm² | Cu(111)": {"specific_resistance_fOhm_m2": {"r²SCAN": 1.27, "PBEsol": 1.19, "LAK": 1.32}, "work_of_separation_J_m2": {"r²SCAN": 1.55, "PBEsol": 1.49, "RPBE": 0.67}}}, "bonds_and_charges_in_r²SCAN": {"O": {"its_atoms": {"O": {"atoms": 6, "mean_bader_charge_e": -1.53}}, "their_neighbours": {"O-O": {"shortest_A": 2.49}, "O-Si": {"shortest_A": 1.68, "within_2.12_A": {"for_each_atom": 0.8, "mean_A": 1.7}}, "O-Zr": {"shortest_A": 2.02, "within_2.53_A": {"for_each_atom": 3.0, "mean_A": 2.26}}}, "the_leads'_atoms_within_its_range_of_heights": {"Si": {"atoms": 3, "mean_bader_charge_e": 0.36}, "Zr": {"atoms": 1, "mean_bader_charge_e": 1.77}}, "the_leads'_atoms_that_it_touches_beyond_that_range": {"Zr": {"atoms": 7, "mean_bader_charge_e": 1.77}, "Si": {"atoms": 3, "mean_bader_charge_e": 0.31}}}, "the leads' deeper relaxed planes": {"lower ZrSi2": {"Si": {"atoms": 18, "mean_bader_charge_e": -0.76}, "Zr": {"atoms": 8, "mean_bader_charge_e": 1.43}}, "upper ZrSi2": {"Zr": {"atoms": 9, "mean_bader_charge_e": 1.44}, "Si": {"atoms": 18, "mean_bader_charge_e": -0.74}}}, "net_bader_charge_e_per_nm2": {"O": -11.1}}, "notes": ["From the bottom up, the repeat's layers of atoms around the O are 6 Si + 3 Zr / 6 Si + 3 Zr / 7 Si + 4 O + 4 Zr (over 1.8 Å) / 2 O + 1 Si / 6 Si + 3 Zr / 6 Si + 3 Zr, with 1.9, 2.3, 1.7, 1.0 and 1.8 Å between their mean heights. The plane there that the fewest bonds between the leads' atoms cross has 21% as many as in the lower crystal, counting a bond as fading from 2.8 to 3.13 Å.", "On parting, 2 Si + 1 Zr of the leads moved by over 1 Å (up to 1.4), and the work includes whatever that rebuilding gains.", "In r²SCAN, PBEsol and LAK: a crystal's potential in the slab strays from its bulk's by over 0.15 eV somewhere, so the slab may be too short."], "structure": {"about": "The relaxed slab. Its first 27 atoms and its next 27 are perfect crystal, which the lower and the upper lead continue.", "cell_A": [[9.2654, 0.0, 0.0], [2.6603, 8.8753, 0.0], [0.0, 0.0, 39.0]], "atoms_A": [["Si", 10.204, 7.594, 10.166], ["Si", 3.141, 4.636, 10.166], ["Si", 5.342, 1.677, 10.166], ["Si", 8.811, 1.96, 10.166], ["Si", 4.408, 7.877, 10.166], ["Si", 6.609, 4.919, 10.166], ["Zr", 7.388, 7.797, 10.166], ["Zr", 9.59, 4.838, 10.166], ["Zr", 2.526, 1.88, 10.166], ["Si", 6.449, 0.202, 8.333], ["Si", 2.045, 6.119, 8.333], ["Si", 4.247, 3.161, 8.333], ["Si", 7.842, 5.836, 8.333], ["Si", 10.044, 2.878, 8.333], ["Si", 5.64, 8.795, 8.333], ["Zr", 0.0, 0.0, 8.333], ["Zr", 4.862, 5.917, 8.333], ["Zr", 7.064, 2.958, 8.333], ["Si", 10.204, 7.594, 6.5], ["Si", 3.141, 4.636, 6.5], ["Si", 5.342, 1.677, 6.5], ["Si", 8.811, 1.96, 6.5], ["Si", 4.408, 7.877, 6.5], ["Si", 6.609, 4.919, 6.5], ["Zr", 7.388, 7.797, 6.5], ["Zr", 9.59, 4.838, 6.5], ["Zr", 2.526, 1.88, 6.5], ["Zr", 5.569, 8.79, 28.163], ["Zr", 7.77, 5.831, 28.163], ["Zr", 9.972, 2.873, 28.163], ["Si", 10.75, 5.751, 28.163], ["Si", 3.687, 2.792, 28.163], ["Si", 8.549, 8.709, 28.163], ["Si", 0.092, 0.117, 28.163], ["Si", 4.954, 6.034, 28.163], ["Si", 7.156, 3.075, 28.163], ["Zr", 10.296, 7.711, 29.996], ["Zr", 3.233, 4.753, 29.996], ["Zr", 5.434, 1.794, 29.996], ["Si", 2.454, 1.875, 29.996], ["Si", 7.316, 7.792, 29.996], ["Si", 9.518, 4.833, 29.996], ["Si", 3.847, 7.509, 29.996], ["Si", 6.049, 4.55, 29.996], ["Si", 8.251, 1.592, 29.996], ["Zr", 5.569, 8.79, 31.829], ["Zr", 7.77, 5.831, 31.829], ["Zr", 9.972, 2.873, 31.829], ["Si", 10.75, 5.751, 31.829], ["Si", 3.687, 2.792, 31.829], ["Si", 8.549, 8.709, 31.829], ["Si", 0.092, 0.117, 31.829], ["Si", 4.954, 6.034, 31.829], ["Si", 7.156, 3.075, 31.829], ["Si", 2.989, 4.54, 17.385], ["Si", 4.501, 4.734, 19.165], ["Si", 5.201, 1.6, 17.422], ["Si", 6.424, 4.848, 17.837], ["Si", 10.093, 7.553, 17.433], ["Si", 5.079, 6.158, 20.943], ["Zr", 7.297, 7.78, 17.564], ["Zr", 9.491, 4.728, 17.547], ["Zr", 2.368, 1.775, 17.562], ["Si", 6.439, 0.23, 15.757], ["Si", 2.004, 6.12, 15.761], ["Si", 4.176, 3.147, 15.771], ["Si", 7.776, 5.823, 15.701], ["Si", 9.901, 2.737, 15.727], ["Si", 5.563, 8.75, 15.698], ["Zr", 2.663, 8.864, 15.615], ["Zr", 4.87, 5.9, 15.698], ["Zr", 7.042, 2.965, 15.622], ["Si", 10.193, 7.579, 13.825], ["Si", 3.126, 4.628, 13.837], ["Si", 5.325, 1.669, 13.839], ["Si", 8.792, 1.947, 13.823], ["Si", 4.413, 7.859, 13.845], ["Si", 6.607, 4.932, 13.843], ["Zr", 7.368, 7.784, 13.854], ["Zr", 9.564, 4.817, 13.862], ["Zr", 2.492, 1.865, 13.853], ["Si", 6.444, 0.196, 12.019], ["Si", 2.037, 6.108, 12.022], ["Si", 4.231, 3.162, 12.02], ["Si", 7.846, 5.838, 12.003], ["Si", 10.035, 2.88, 12.0], ["Si", 5.637, 8.794, 12.005], ["Zr", 0.006, -0.004, 12.015], ["Zr", 4.868, 5.919, 12.02], ["Zr", 7.063, 2.968, 12.023], ["Zr", 2.926, 0.016, 20.806], ["Zr", 7.917, 5.856, 20.823], ["Zr", 10.068, 2.915, 20.763], ["Si", 2.421, 7.564, 19.165], ["Si", 3.857, 2.964, 20.616], ["Si", 8.599, 8.528, 20.582], ["Si", 0.11, 0.228, 20.918], ["Si", 10.961, 5.843, 20.674], ["Si", 7.328, 3.135, 21.006], ["Zr", 10.28, 7.726, 22.655], ["Zr", 3.246, 4.751, 22.633], ["Zr", 5.441, 1.793, 22.618], ["Si", 2.529, 1.937, 22.641], ["Si", 7.362, 7.852, 22.584], ["Si", 9.608, 4.877, 22.653], ["Si", 3.842, 7.547, 22.594], ["Si", 6.083, 4.608, 22.585], ["Si", 8.274, 1.623, 22.667], ["Zr", 5.586, 8.801, 24.476], ["Zr", 7.792, 5.851, 24.478], ["Zr", 10.001, 2.888, 24.507], ["Si", 10.763, 5.763, 24.487], ["Si", 3.705, 2.796, 24.479], ["Si", 8.543, 8.709, 24.47], ["Si", 0.105, 0.122, 24.511], ["Si", 4.961, 6.053, 24.5], ["Si", 7.172, 3.085, 24.517], ["Zr", 10.287, 7.711, 26.311], ["Zr", 3.23, 4.748, 26.303], ["Zr", 5.432, 1.789, 26.303], ["Si", 2.466, 1.876, 26.326], ["Si", 7.32, 7.798, 26.322], ["Si", 9.521, 4.84, 26.326], ["Si", 3.852, 7.511, 26.32], ["Si", 6.054, 4.561, 26.32], ["Si", 8.255, 1.599, 26.322], ["O", 9.809, 5.012, 19.72], ["O", 7.442, 5.873, 18.694], ["O", 7.542, 3.569, 17.757], ["O", 9.787, 2.593, 18.63], ["O", 5.418, 8.542, 18.635], ["Si", 4.256, 7.705, 17.684], ["Zr", 8.131, 1.5, 18.243], ["Si", 5.837, 1.834, 19.776], ["O", 2.721, 2.062, 19.746]]}, "run_times": ["r²SCAN relaxation of a bulk crystal, in our DFT code (6 atoms): 34 s on 16 vCPUs (Intel Xeon).", "r²SCAN relaxation of the bulk crystals on their common plane lattice, in our DFT code (6 atoms): 55 s on 16 vCPUs (AMD EPYC).", "search for the stack's forms with the learned potentials PET-MAD-XS and PET-MAD, 7 runs (132 to 135 atoms): 1,422 to 4,244 s each on 16 vCPUs (AMD EPYC, Intel Xeon).", "r²SCAN relaxation of the stack, in our DFT code, 12 runs (132 to 135 atoms): 549 to 2,376 s each on 16 vCPUs (Intel Xeon).", "r²SCAN single point of a strained bulk crystal, in our DFT code (6 atoms): 65 s on 16 vCPUs (AMD EPYC).", "r²SCAN single point, in our DFT code, 3 runs (135 atoms): 51 to 56 s each on one H100.", "search for the weakest cut with the learned potentials PET-MAD-XS and PET-MAD, 2 runs (135 atoms): 433 to 448 s each on 16 vCPUs (AMD EPYC, Intel Xeon).", "r²SCAN relaxation of one of the parted halves, in our DFT code, 12 runs (65 to 70 atoms): 69 to 388 s each on 16 vCPUs (AMD EPYC, Intel Xeon).", "r²SCAN single point, in our DFT code, 2 runs (66 to 69 atoms): 1,988 to 2,230 s each on 16 vCPUs (Intel Xeon).", "PBEsol relaxation of a bulk crystal, in our DFT code (6 atoms): 83 s on 16 vCPUs (Intel Xeon).", "PBEsol single point, in our DFT code, 2 runs (66 to 69 atoms): 289 to 508 s each on 16 vCPUs (AMD EPYC, Intel Xeon).", "RPBE relaxation of a bulk crystal, in our DFT code (6 atoms): 82 s on 16 vCPUs (Intel Xeon).", "RPBE single point, in our DFT code, 2 runs (66 to 69 atoms): 349 to 520 s each on 16 vCPUs (Intel Xeon, Intel Xeon 6975P-C).", "PBEsol single point, in our DFT code (135 atoms): 329 s on 32 vCPUs (AMD EPYC).", "RPBE single point, in our DFT code (135 atoms): 422 s on 32 vCPUs (AMD EPYC).", "r²SCAN transmission in our DFT code, 3 runs (225 atoms): 113 to 126 s each on one H100.", "PBEsol transmission in our DFT code (225 atoms): 100 s on one H100.", "LAK transmission in our DFT code (225 atoms): 137 s on one H100."]}